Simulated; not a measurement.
{"material": "amorphous SiO₂/largely crystalline HfO₂ with an oxide layer of 50% Ag and 50% Sr, at 10.9×10¹⁴ cations/cm²", "family": "thinner and thicker dipole layers between amorphous silica and largely crystalline hafnia", "design": {"dopant": "Ag", "codopant": "Sr", "share": 50, "cations": 12}, "added_cations_1e14_per_cm2": {"Ag": 5.44, "Sr": 5.44}, "method": "Learned potentials made this structure. NEP89 quenched the two films, and PET-MAD relaxed them, and then, with every mass set to 25 u, melted the middle of the stack at 5000 K, held it at 3200 K for 4.5 ps, cooled it to 1400 K in 9 ps and then to 100 K, and relaxed it. r²SCAN at 500 eV (PAW, Γ point, dipole correction) then relaxed it for up to 12 steps, towards 0.12 eV/Å. Atoms tagged 0 stayed where the potentials put them, and those tagged 2 moved as one body. The undoped stacks' and crystalline oxides' values were calculated beforehand in the DFT code, with the same PAW files. A threshold shift is the vacuum step of a blank, which is the same stack with a layer of HfO₂, less this stack's. The blank's layer has as many cations as this one. What HSE06 adds to the blank is taken from a blank with eight. No cell was tested for whether bonds still join the silica to the hafnia.", "check_against_measurements": "At this dose the method failed its check. With La, Al and Y, mean shifts from the blank were 0.37 V off, where predicting no shift gives 0.29, though the three came out in the measured order. From the stack with no layer, which wasn't the check's zero, they were 0.20 V off. The measured values were interpolated or scaled from other doses, and the other elements and quantities are unchecked at this one. No measured shift was compared for Ag. Measured with Sr alone, in other stacks: the most negative of five caps of unknown dose (Kirsch et al., Applied Physics Letters, 2008), whose shifts were 0.25 to 0.6 V in size (Sivasubramani et al., VLSI Symposium 2007).", "limits": "There is no silicon channel, gate metal or fixed charge, and the layer was put at the interface by hand. The potentials have no explicit long-range electrostatics. PET-MAD's energies favour large dipoles more than r²SCAN's do, so it probably exaggerates differences between layers. The slab's free faces can set its gap. The melt's height is fixed by an assumed volume for each oxide, which the added thickness mostly repeats.", "note": "This is one small glass. Its step scatters from glass to glass by 0.6 to 1.2 V, depending on the layer, so only the mean of many is a prediction. A state's shares are as the DFT code divides it among the atoms, and another division would give other shares.", "zero_of_the_shifts": "The blank only adds HfO₂ to HfO₂, which should shift nothing, yet its vacuum step lies 0.41 ± 0.05 V from that of the stack with no layer, for an unknown cause. So the zero of these shifts is unsure by about that much, and those from the blank were mostly more negative than the measured ones.", "threshold_shift_of_all_cells_V": {"mean": -1.502, "standard_error": 0.084, "cells": 121, "mean_from_the_stack_with_no_layer": -1.075}, "r2SCAN": {"vacuum_step_hafnia_less_silica_eV": -0.342, "slab_gap_eV": 2.476, "highest_filled_state_shares": {"O": 0.59, "Si": 0.0, "Hf": 0.04, "Ag": 0.37, "Sr": 0.0}, "lowest_empty_state_shares": {"O": 0.47, "Si": 0.06, "Hf": 0.01, "Ag": 0.42, "Sr": 0.04}, "threshold_shift_V": -1.981, "largest_force_left_eV_per_angstrom": 0.519, "dopants": {"Ag": {"effective_coordination_number": 3.2, "oxygen_bond_angstrom": 2.271, "share_of_its_oxygens_on_Si": 0.59, "share_of_its_oxygens_on_Hf": 0.53}, "Sr": {"effective_coordination_number": 5.28, "oxygen_bond_angstrom": 2.564, "share_of_its_oxygens_on_Si": 0.6, "share_of_its_oxygens_on_Hf": 0.48}}, "Si_O_Si_bridges": 40, "oxygens_on_one_Si": 16, "O_O_bonds": 0}, "structure_from_the_learned_potentials": {"cell_angstrom": [10.5, 10.5, 30.0], "elements": "O O O O O Si Si O Si Si Si Si O O O O O O Si O O O Si O Si Si O Si Si O O O O O O Si O O O O Si O O O O Si Si Si O O O Si Si Si O O O O O O O Si O O O Si O O Si Si O O Hf Hf O Hf Hf O Hf O O O O O Hf O O O O Hf O O Hf Hf Hf Hf Hf O Hf O O Hf Hf O O O O O O O O Hf O O Hf O Hf O O O O O Hf O O Hf O O O O O Hf O O O O Hf O Hf O O O Hf O O Ag Sr O O O Sr Ag Sr Ag O Ag O Sr Ag Sr O O O Sr Ag", "tags": "111000101010110100111100010011000101110011101011010100111101110001110000212121122211121111122121111122212111222222222221211111122122211121121222111111111111111111111", "positions_angstrom": [[8.052, 2.879, 10.995], [1.224, 7.976, 9.596], [1.91, 6.04, 13.773], [3.056, 2.138, 5.297], [9.836, 2.84, 7.589], [6.588, 8.017, 8.546], [2.242, 8.956, 14.752], [6.633, 6.939, 7.342], [2.784, 8.258, 9.331], [5.746, 5.693, 6.854], [9.336, 7.991, 11.363], [9.728, 3.36, 6.035], [5.542, 8.904, 12.196], [9.774, 6.005, 14.271], [7.892, 8.933, 8.391], [3.794, 2.947, 11.907], [4.562, 0.267, 6.464], [6.863, 2.815, 7.529], [6.351, 7.529, 11.674], [5.338, 4.561, 15.604], [9.534, 6.762, 10.263], [6.383, 7.434, 10.036], [1.737, 2.535, 6.13], [1.404, 1.349, 7.206], [3.181, 6.99, 6.709], [0.633, 6.509, 9.91], [0.522, 5.616, 8.538], [4.098, 9.515, 7.33], [8.313, 0.038, 16.101], [3.74, 0.335, 11.996], [2.936, 9.624, 8.482], [5.341, 8.984, 8.22], [10.031, 4.957, 6.16], [9.345, 9.435, 10.533], [1.696, 6.51, 6.308], [1.981, 2.709, 17.564], [3.503, 8.349, 10.774], [4.779, 1.833, 14.118], [3.284, 7.019, 8.344], [5.412, 4.876, 8.215], [4.57, 1.688, 12.542], [0.484, 1.809, 9.696], [7.91, 7.817, 12.127], [1.871, 3.975, 6.899], [3.104, 8.718, 13.354], [6.883, 3.196, 5.935], [0.516, 6.873, 13.768], [0.575, 0.981, 15.209], [3.531, 8.483, 6.208], [0.067, 7.761, 12.364], [0.426, 2.668, 5.174], [3.935, 9.239, 12.091], [5.512, 3.273, 8.329], [0.095, 1.511, 8.162], [0.266, 2.044, 14.038], [7.41, 1.002, 15.136], [1.332, 5.497, 10.892], [9.832, 10.48, 15.463], [6.562, 4.777, 5.805], [7.426, 0.613, 9.799], [8.525, 0.751, 17.532], [8.567, 10.121, 9.233], [9.449, 0.382, 8.064], [4.343, 6.039, 6.129], [8.344, 2.953, 5.327], [6.856, 1.902, 10.631], [5.672, 2.681, 9.793], [5.738, 6.294, 12.434], [0.892, 5.282, 7.0], [4.426, 1.811, 6.087], [4.299, 2.592, 7.51], [5.72, 2.302, 5.239], [7.289, 1.799, 24.396], [8.812, 0.237, 19.422], [2.036, 0.656, 24.815], [0.378, 8.434, 20.614], [3.788, 1.806, 24.395], [1.883, 4.225, 16.99], [6.102, 5.039, 17.519], [2.033, 5.909, 24.823], [0.285, 3.059, 22.816], [9.036, 8.349, 24.764], [6.712, 1.441, 19.802], [7.196, 4.256, 19.196], [4.045, 5.357, 20.537], [5.54, 0.655, 24.818], [3.409, 1.961, 17.502], [2.007, 9.596, 21.22], [9.27, 2.005, 20.346], [7.378, 3.042, 20.721], [7.318, 9.35, 19.088], [0.283, 5.584, 23.008], [3.783, 7.059, 24.393], [3.848, 8.786, 20.541], [9.036, 9.717, 23.286], [6.19, 2.725, 15.317], [7.145, 8.118, 20.657], [5.504, 4.162, 21.197], [8.643, 5.63, 19.111], [8.918, 9.55, 21.181], [9.033, 5.907, 24.826], [0.285, 1.802, 24.396], [5.537, 9.72, 23.29], [6.88, 6.882, 18.958], [5.535, 5.911, 24.822], [5.042, 6.997, 20.876], [3.08, 8.449, 15.992], [2.11, 4.423, 21.107], [7.288, 0.334, 22.998], [5.535, 3.098, 24.77], [9.037, 3.094, 24.778], [2.035, 9.723, 23.286], [2.032, 8.35, 24.759], [0.285, 8.31, 22.806], [7.286, 7.056, 24.395], [0.285, 0.337, 23.0], [9.035, 4.466, 23.303], [7.295, 3.057, 22.817], [5.532, 8.352, 24.765], [4.327, 8.394, 18.649], [3.786, 8.311, 22.806], [8.178, 5.452, 17.118], [0.313, 3.445, 20.46], [9.189, 7.177, 20.301], [9.0, 4.419, 21.135], [5.188, 1.295, 18.396], [0.826, 8.181, 14.707], [7.29, 8.306, 22.808], [3.785, 5.584, 23.01], [0.918, 1.828, 16.58], [3.789, 0.337, 23.002], [5.536, 4.472, 23.3], [2.038, 3.097, 24.77], [5.719, 6.857, 16.522], [6.102, 2.838, 17.307], [5.658, 9.458, 21.227], [0.284, 7.058, 24.392], [10.341, 4.611, 18.896], [6.071, 8.479, 17.618], [9.034, 0.651, 24.816], [0.059, 9.695, 19.098], [7.288, 5.583, 23.009], [2.033, 4.47, 23.299], [3.788, 3.059, 22.813], [7.603, 9.059, 16.145], [1.785, 5.827, 18.605], [3.357, 6.006, 15.94], [3.888, 0.268, 19.622], [1.892, 0.051, 14.926], [5.394, 10.374, 17.148], [2.425, 9.994, 17.771], [3.406, 1.894, 20.946], [9.941, 4.156, 15.919], [0.286, 1.211, 12.016], [6.086, 1.411, 11.957], [8.633, 2.5, 13.144], [4.39, 5.092, 18.62], [7.344, 6.192, 14.65], [2.37, 2.303, 10.521], [9.865, 3.961, 10.199], [1.41, 2.455, 19.082], [7.763, 3.744, 14.731], [2.065, 7.355, 20.072], [3.438, 5.341, 12.113], [6.182, 9.764, 14.277]]}, "structure_after_r2SCAN": {"cell_angstrom": [10.5, 10.5, 30.0], "elements": "O O O O O Si Si O Si Si Si Si O O O O O O Si O O O Si O Si Si O Si Si O O O O O O Si O O O O Si O O O O Si Si Si O O O Si Si Si O O O O O O O Si O O O Si O O Si Si O O Hf Hf O Hf Hf O Hf O O O O O Hf O O O O Hf O O Hf Hf Hf Hf Hf O Hf O O Hf Hf O O O O O O O O Hf O O Hf O Hf O O O O O Hf O O Hf O O O O O Hf O O O O Hf O Hf O O O Hf O O Ag Sr O O O Sr Ag Sr Ag O Ag O Sr Ag Sr O O O Sr Ag", "tags": "111000101010110100111100010011000101110011101011010100111101110001110000212121122211121111122121111122212111222222222221211111122122211121121222111111111111111111111", "positions_angstrom": [[8.152, 2.832, 11.074], [1.19, 7.925, 9.612], [1.912, 6.03, 13.625], [3.056, 2.138, 5.297], [9.836, 2.84, 7.589], [6.588, 8.017, 8.546], [2.222, 9.003, 14.611], [6.633, 6.939, 7.342], [2.728, 8.242, 9.303], [5.746, 5.693, 6.854], [9.348, 8.025, 11.395], [9.728, 3.36, 6.035], [5.515, 8.927, 12.118], [9.787, 5.956, 14.135], [7.892, 8.933, 8.391], [3.776, 2.96, 11.763], [4.562, 0.267, 6.464], [6.863, 2.815, 7.529], [6.362, 7.59, 11.665], [5.27, 4.648, 15.373], [9.528, 6.762, 10.375], [6.408, 7.422, 10.034], [1.737, 2.535, 6.13], [1.404, 1.349, 7.206], [3.181, 6.99, 6.709], [0.572, 6.435, 9.906], [0.522, 5.616, 8.538], [4.098, 9.515, 7.33], [8.161, 0.04, 15.903], [3.713, 0.339, 11.89], [2.936, 9.624, 8.482], [5.341, 8.984, 8.22], [10.031, 4.957, 6.16], [9.377, 9.466, 10.535], [1.696, 6.51, 6.308], [1.835, 2.77, 17.296], [3.501, 8.322, 10.713], [4.668, 1.854, 13.996], [3.284, 7.019, 8.344], [5.412, 4.876, 8.215], [4.535, 1.7, 12.403], [0.44, 1.782, 9.711], [7.912, 7.893, 12.144], [1.871, 3.975, 6.899], [2.98, 8.729, 13.185], [6.883, 3.196, 5.935], [0.539, 6.869, 13.73], [0.451, 1.039, 14.9], [3.531, 8.483, 6.208], [0.062, 7.909, 12.448], [0.426, 2.668, 5.174], [3.935, 9.243, 11.995], [5.512, 3.273, 8.329], [0.095, 1.511, 8.162], [0.232, 1.936, 13.565], [7.164, 0.941, 14.983], [1.384, 5.521, 10.915], [9.644, 10.597, 15.134], [6.562, 4.777, 5.805], [7.443, 0.634, 9.792], [8.483, 0.86, 17.267], [8.568, 10.136, 9.214], [9.449, 0.382, 8.064], [4.343, 6.039, 6.129], [8.344, 2.953, 5.327], [6.924, 1.945, 10.622], [5.739, 2.735, 9.795], [5.783, 6.335, 12.432], [0.892, 5.282, 7.0], [4.426, 1.811, 6.087], [4.299, 2.592, 7.51], [5.72, 2.302, 5.239], [7.173, 1.864, 24.262], [8.715, 0.403, 19.179], [1.92, 0.72, 24.682], [0.249, 8.617, 20.449], [3.672, 1.87, 24.262], [1.754, 4.304, 16.782], [5.99, 5.034, 17.364], [1.917, 5.974, 24.69], [0.169, 3.123, 22.683], [8.92, 8.413, 24.631], [6.59, 1.55, 19.614], [7.063, 4.321, 19.046], [3.862, 5.172, 20.328], [5.424, 0.72, 24.685], [3.241, 1.987, 17.258], [1.919, 9.661, 21.088], [9.141, 2.114, 20.185], [7.251, 3.121, 20.588], [7.292, 9.482, 18.928], [0.167, 5.649, 22.875], [3.667, 7.124, 24.259], [3.712, 8.763, 20.38], [8.92, 9.781, 23.153], [6.115, 2.832, 15.117], [7.221, 8.341, 20.546], [5.427, 4.172, 21.06], [8.49, 5.73, 19.054], [8.815, 9.704, 21.016], [8.917, 5.972, 24.692], [0.169, 1.866, 24.262], [5.421, 9.785, 23.156], [6.758, 7.019, 19.01], [5.419, 5.976, 24.689], [4.49, 6.919, 20.647], [3.241, 8.714, 15.784], [1.932, 4.481, 20.922], [7.172, 0.398, 22.864], [5.419, 3.162, 24.636], [8.92, 3.158, 24.645], [1.919, 9.787, 23.153], [1.916, 8.415, 24.625], [0.169, 8.375, 22.672], [7.17, 7.121, 24.262], [0.169, 0.402, 22.867], [8.919, 4.531, 23.17], [7.179, 3.121, 22.683], [5.416, 8.416, 24.631], [4.238, 8.502, 18.471], [3.67, 8.376, 22.673], [8.034, 5.591, 17.042], [0.169, 3.522, 20.238], [9.131, 7.288, 20.194], [8.868, 4.518, 20.969], [5.033, 1.424, 18.269], [0.934, 8.035, 14.844], [7.174, 8.37, 22.675], [3.669, 5.648, 22.876], [0.794, 1.957, 16.216], [3.673, 0.402, 22.869], [5.42, 4.536, 23.167], [1.921, 3.161, 24.637], [5.634, 6.888, 16.458], [5.998, 2.903, 17.098], [5.527, 9.418, 21.062], [0.168, 7.123, 24.259], [10.164, 4.691, 18.702], [6.023, 8.507, 17.563], [8.918, 0.715, 24.683], [-0.052, 9.903, 18.935], [7.172, 5.648, 22.875], [1.917, 4.534, 23.166], [3.671, 3.124, 22.68], [7.562, 9.046, 16.045], [1.607, 5.947, 18.327], [3.313, 6.109, 15.809], [3.76, 0.382, 19.452], [1.718, 0.042, 14.684], [5.414, 10.462, 17.135], [2.235, 10.014, 17.74], [3.384, 1.893, 20.875], [9.749, 4.216, 15.958], [0.028, 0.472, 11.895], [6.062, 1.431, 11.889], [8.313, 1.844, 13.219], [4.255, 5.0, 18.404], [7.309, 6.321, 14.572], [2.314, 2.225, 10.454], [10.27, 3.736, 11.597], [1.189, 2.533, 18.784], [7.74, 3.739, 14.566], [1.747, 7.638, 19.557], [3.549, 5.351, 12.029], [5.063, 10.21, 14.893]]}, "run_times": ["melt and quench of 2 cells with the learned potential PET-MAD, 64 runs (165 atoms): 2,866 to 7,043 s each on 4 vCPUs (AMD EPYC, Intel Xeon).", "r²SCAN relaxation, 124 runs (165 atoms): 115 to 1,288 s each on 16 vCPUs (AMD EPYC, Intel Xeon).", "HSE06 single point, 4 runs (165 atoms): 513 to 999 s each on 16 vCPUs (AMD EPYC, Intel Xeon)."]}